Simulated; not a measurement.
{"formula": "Gd5V2O12", "space_group": "C2", "property": "surface energy and band edges", "of": {"face": "(1 1 0)", "terminations": ["half a plane of GdO2, with 2 O at 0.48 Å beneath it as cut", "half a plane of GdO2, with 2 O at 0.55 Å beneath it as cut"]}, "method": {"name": "r²SCAN+U (U = 1 eV on V) on a slab", "program": "dft"}, "notes": ["The cut leaves half of one plane on each side, and a face that ends in a whole plane can have very different values.", "The cut breaks 12.4 Gd–O (2.32 to 2.36 Å) and 4.1 V–O (1.75 to 2.10 Å) bonds per nm², for the two new faces together.", "The slab's two sides differ, so its energy and stress are their means, and any pair of numbers is in the order of the terminations.", "In the slab's middle, the orbitals that have a U started from the crystal's own filling. Near its faces they went on from a thinner slab's, which had started from that too. The free atoms were slightly shaken. The outer ions' other fillings weren't searched, and one may lie lower.", "The remaining notes are on the crystal's structure and ground state.", "In our tests on oxides, the gap in r²SCAN with a U missed measured ones by 0.5 eV on average, and was about as often too wide as too narrow.", "r²SCAN+U can choose the wrong magnetic order, or give one to a crystal that really has none."], "caution": "Some of these results are doubtful; see the notes after them.", "values": {"mean_surface_energy_J_per_m2": null, "ionisation_energy_eV": null, "electron_affinity_eV": null}, "structure": {"cell": {"a": 12.257, "b": 5.861, "c": 7.372, "beta": 107.47}, "sites": [["Gd", "2a", 0, 0, 0], ["Gd", "4c", 0.1906, 0.5014, 0.3321], ["Gd", "4c", 0.1925, 0.5026, 0.8575], ["V", "2b", 0, 0.2664, 0.5], ["V", "2b", 0, 0.793, 0.5], ["O", "4c", 0.0003, 0.5059, 0.3245], ["O", "4c", 0.0011, 0.9885, 0.6803], ["O", "4c", 0.1535, 0.251, 0.0773], ["O", "4c", 0.1544, 0.7509, 0.078], ["O", "4c", 0.1563, 0.7408, 0.577], ["O", "4c", 0.1563, 0.2549, 0.5768]], "relaxed_in": "r²SCAN+U (U = 1 eV on V)", "starting_structure": "a guess, made by putting other elements into another crystal's structure, and relaxing or resizing it with learned potentials", "slab": {"atoms": 114, "thickness_A": 15.7, "surface_cell": {"a": 7.37, "b": 13.59, "gamma": 105.8}}}, "ground_state": {"method": "r²SCAN+U", "program": "dft", "energy_above_hull_meV_per_atom": 8, "magnetic_order": "ferrimagnetic", "kind_of_order_is_decided_in_this_method": false}, "notes_on_the_results": {"notes": ["Those differ slightly, which adds to the error of any difference between the runs, and can by itself fail a check.", "The slab, or the cell that it's set against, may not have kept the crystal's state of spins and orbitals, since the slab has under a quarter of that cell's gap. So its figures are unreliable, and none is given as a value.", "The slab is bare and stoichiometric. A learned potential (PET-OMat, with Tb for Gd) chose its cut and starting positions, from which r²SCAN+U relaxed it, with its middle held.", "The remaining notes are on the crystal's structure and ground state.", "The magnetic order is undecided, since the lowest states are too close to rank with confidence."], "on_the_method": {"known_error": "None applies, since it gives no value."}}, "run_times": {"this_property": ["The learned potential PET-OMat, first guess at the structure, which DFT may not use (19 atoms): 20 s on 4 vCPUs (AMD EPYC).", "The learned potential PET-OMat, screening and relaxations of candidate slabs, 5 runs (at most 96 atoms): from 68 s (1 face) to 5.5 min (14 faces) on 16 vCPUs, summing to 16 min.", "r²SCAN+U single point, 17 runs (spin-polarised): from 25 s (19 atoms, 60 k-points) to 17 min (57 atoms, 64 k-points, cell with vacuum) on 16 vCPUs, summing to 83 min.", "r²SCAN+U single point, 4 runs (19 atoms, spin-polarised): from 47 s to 57 s (both of those: 48 k-points) on 4 vCPUs (AMD EPYC), summing to 3.6 min.", "r²SCAN+U single point, 3 runs (114 atoms, spin-polarised, cell with vacuum): from 15 min (40 k-points) to 81 min (32 k-points) on 32 vCPUs, summing to 1.9 h.", "r²SCAN+U single point, out of memory, 2 runs (spin-polarised, cell with vacuum): 10 s (114 atoms, 6 k-points) and 23 s (95 atoms, 56 k-points) on 32 vCPUs (AMD EPYC).", "r²SCAN+U single point, with its SCF unconverged (114 atoms, 6 k-points, spin-polarised, cell with vacuum): 3.4 h on 32 vCPUs (AMD EPYC).", "r²SCAN+U single point (114 atoms, 6 k-points, spin-polarised, cell with vacuum): 26 min on 32 vCPUs (AMD EPYC).", "r²SCAN+U relaxation in a fixed cell, 6 runs (spin-polarised): from 51 s (19 atoms, 60 k-points, 7 steps) to 5.0 min (76 atoms, 6 k-points, cell with vacuum, 6 steps) on 16 vCPUs (AMD EPYC), summing to 15 min.", "r²SCAN+U relaxation in a fixed cell (114 atoms, 15 k-points, spin-polarised, cell with vacuum, 7 steps): 15 min on 32 vCPUs (AMD EPYC).", "r²SCAN+U relaxation in a fixed cell (114 atoms, 6 k-points, spin-polarised, cell with vacuum, 18 steps): 2.9 h on 32 vCPUs (AMD EPYC).", "r²SCAN+U single point with band energies (114 atoms, 32 k-points, bands at 17 k-points, spin-polarised, cell with vacuum): 16 min on 32 vCPUs (AMD EPYC).", "r²SCAN+U single point with band energies (57 atoms, 12 k-points, bands at 29 k-points, spin-polarised, cell with vacuum): 3.1 min on 16 vCPUs (AMD EPYC).", "r²SCAN+U single point with band energies (19 atoms, 30 k-points, bands at 1 k-point, spin-polarised): 44 s on 4 vCPUs (AMD EPYC).", "HSE06 single point with band energies (19 atoms, 30 k-points, bands at 2 k-points, spin-polarised): 77 s on 16 vCPUs (AMD EPYC).", "HSE06 single point (38 atoms, 6 k-points, spin-polarised, cell with vacuum): 48 min on 16 vCPUs (AMD EPYC).", "Together these used 337 vCPU-hours.", "These runs were for 6 cuts of its faces together."]}}